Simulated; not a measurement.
{"formula": "TbVO4", "space_group": "I4_1/amd", "property": "the elastic constants, and the bulk, shear and Young's moduli, in a hybrid", "method": {"name": "small strains in a hybrid, starting from the crystal as relaxed in r²SCAN0", "program": "dft", "run_in": "r²SCAN0", "as_run": ["The DFT code strained the relaxed crystal in r²SCAN0. Its stresses are corrected for a coarse k-mesh by runs of r²SCAN."], "in_general": "The crystal is strained slightly along each independent direction, in the hybrid that relaxed it and its own magnetic order. Each cell's atoms are relaxed on a coarse k-mesh, and r²SCAN's change of stress on a fine one corrects for that, except in a magnetic or correlated insulator, or where a strain nearly closes r²SCAN's gap. The moduli are Hill's means at 0 K. The DFT code relaxes the crystal and each strained cell's atoms, and gives the stresses. Our own scripts combine them and fit the constants.", "caveats": ["Our PAW files hold the 4f electrons of Tb in the core, as those of a trivalent ion, so its 4f moments and levels are left out unless a method treats that shell by name."]}, "notes": ["The DFT code strained the relaxed crystal in r²SCAN0. Its stresses are corrected for a coarse k-mesh by runs of r²SCAN."], "caution": "Some of these results are doubtful; see the notes after them.", "values": {"bulk_modulus_in_GPa": 149, "shear_modulus_in_GPa": 56, "Young's_modulus_in_GPa": 149}, "structure": {"origin_choice": 2, "cell": {"a": 7.118, "c": 6.262}, "sites": [["Tb", "4a", 0, 0.75, 0.125], ["V", "4b", 0, 0.25, 0.375], ["O", "16h", 0, 0.0676, 0.2026]], "relaxed_in": "r²SCAN0", "starting_structure": "a measured one from the Crystallography Open Database"}, "notes_on_the_results": {"notes": ["Elastic constants in GPa (atoms relaxed under strains of about 1%, x along a and y in the plane of a and b): C₁₁ = 272, C₁₂ = 49.6, C₁₃ = 93.0, C₃₃ = 350, C₄₄ = 52.6, C₆₆ = 17.3.", "A polycrystal, by Hill's mean: bulk modulus 149 GPa, shear modulus 56.0 GPa, Young's modulus 149 GPa, Poisson's ratio 0.33. The crystal is so anisotropic that the mean is only a rough guide, since Reuss's and Voigt's bounds put the shear modulus between 43.7 and 68.4 GPa.", "Held at r²SCAN0's lattice and not its own, and with its atoms relaxed, r²SCAN gives a bulk modulus of 154 GPa and a shear modulus of 53.3 GPa."]}, "run_times": {"this_calculation": ["r²SCAN relaxation in a fixed cell for the elastic constants, 2 runs (12 atoms, 5×5×5 k-mesh, 4 steps): 11 to 14 s each on 4 vCPUs (AMD EPYC).", "r²SCAN relaxation in a fixed cell for the elastic constants, 3 runs (12 atoms, 5×5×5 k-mesh): from 6 s (4 steps) to 12 s (5 steps) on 16 vCPUs, summing to 26 s.", "r²SCAN0 relaxation in a fixed cell for the elastic constants, 4 runs (12 atoms, 3×3×3 k-mesh): from 59 s (3 steps) to 2.2 min (5 steps) on 16 vCPUs, summing to 5.6 min.", "r²SCAN single point for the elastic constants, 8 runs (12 atoms): from 3 s (3×3×3 k-mesh) to 8 s (5×5×5 k-mesh) on 4 vCPUs, summing to 47 s.", "Together these used 1.7 vCPU-hours."]}}